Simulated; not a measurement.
{"formula": "Ru2Ge3", "space_group": "Pbcn", "property": "vacancy", "of": {"defect": "Ru vacancy", "site": ["Ru", "4c", 0, 0.0434, 0.25], "charge": 0}, "method": {"name": "r²SCAN supercell, relaxed in a fixed cell", "program": "dft", "known_error": "In 25 pure metals the vacancy's energy was 0.3 eV from the measured one on average and up to 1.1 eV off, and five vacancies other than O's in compounds with a gap were 0.2 to 1.1 eV too low; no alloy or metallic compound was checked, and of magnetic compounds only two oxides, whose O vacancies were 0.3 and 0.9 eV too high."}, "notes": ["It is in a supercell of 80 atoms that repeats every 10.9 Å.", "In the compound the chemical potential of Ru is at most its element's, and wherever it is lower, the vacancy costs less by as much.", "Only the neutral defect was calculated, though in a crystal with a gap a charged one may cost less.", "An element's sites are numbered in the order in which the structure lists them.", "The remaining notes are on the crystal's structure and ground state.", "In an intermetallic compound, boride, carbide or silicide of a transition metal, the gap in r²SCAN can be too wide as well as too narrow."], "structure": {"cell": {"a": 11.462, "b": 9.248, "c": 5.726}, "sites": [["Ru", "4c", 0, 0.0434, 0.25], ["Ru", "4c", 0, 0.5741, 0.25], ["Ru", "8d", 0.2462, 0.1877, 0.2414], ["Ge", "8d", 0.074, 0.2158, 0.9591], ["Ge", "8d", 0.1344, 0.3989, 0.4025], ["Ge", "8d", 0.1749, 0.0666, 0.5878]], "relaxed_in": "r²SCAN", "starting_structure": "a calculated one from the Materials Project"}, "values": {"formation_energy_with_its_atom_put_in_its_element_eV": 2.57, "the_same_with_no_atom_moved_eV": 2.97, "element_as": "hcp Ru (space group P6_3/mmc)", "change_of_net_moment_muB": 0.0}, "ground_state": {"method": "r²SCAN", "program": "dft", "energy_above_hull_meV_per_atom": 0, "magnetic_order": "none"}, "notes_on_the_results": {"notes": ["Of the sites that DFT relaxed, the cheapest is Ru1.", "Relaxing moves the nearest atoms: 8 Ge by between 0.19 Å inwards and 0.08 Å outwards.", "The crystal's gap in r²SCAN is 0.53 eV, and the vacancy leaves 2.0 electrons in it, about 0.2 eV above the valence band. Its empty levels lie down to about 0.1 eV under the conduction band.", "A learned potential (PET-OMat) gave DFT its first guesses, and found no other low minimum by pushing the atoms around this vacancy. Also relaxed: Ru3, 0.20 eV higher (its largest move is Ge's 0.57 Å and its shortest new contact is Ge–Ge at 2.62 Å); Ru2, 0.23 eV higher (its largest move is Ge's 0.30 Å)."]}, "run_times": {"this_property": ["The learned potential PET-OMat, relaxations of a supercell with a vacancy (79 atoms, 3 defect positions): 3.7 min on 16 vCPUs (AMD EPYC).", "r²SCAN relaxation in a fixed cell, 5 runs (8 k-points): from 67 s (80 atoms, 5 steps) to 2.5 min (79 atoms, 10 steps) on 16 vCPUs (AMD EPYC), summing to 8.0 min.", "r²SCAN single point, 12 runs (79 atoms): from 39 s (8 k-points) to 2.3 min (36 k-points) on 16 vCPUs, summing to 19 min.", "r²SCAN single point (40 atoms, 16 k-points): 48 s on 4 vCPUs (AMD EPYC).", "Together these used 8.3 vCPU-hours.", "Its runs, timed or not, include those on the perfect crystal, but not any shared ones behind its element's energy."]}}